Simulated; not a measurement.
{"formula": "C14H18N4O2S2Si", "space_group": "C2", "property": "band gap under pressure", "method": {"name": "r²SCAN+rVV10, from cells of slightly less and more volume with the shape and atoms relaxed, at 0 K", "program": "dft", "known_error": "In our tests of r²SCAN on nine mostly stiff crystals without moments, the gap's dE/d ln V was on average 1.0 eV from the measured one and its dE/dP 7 meV per GPa, though a soft crystal's error per GPa can be many times that."}, "notes": ["The remaining notes are on the crystal's structure and ground state.", "In a crystal of molecules, the gap in r²SCAN+rVV10 was typically 35 to 45% narrower than by G₀W₀ in our tests."], "caution": "Some of these results are doubtful; see the notes after them.", "values": {"gap_slope_with_pressure_meV_per_GPa": null, "gap_slope_with_log_volume_eV": null, "least_direct_gap_slope_with_log_volume_eV": null, "hydrostatic_bulk_modulus_GPa": null}, "structure": {"cell": {"a": 13.348, "b": 8.528, "c": 8.763, "beta": 122.83}, "sites": [["N", "4c", 0.0573, 0, 0.9216], ["N", "4c", 0.1398, 0.8386, 0.2256], ["H", "4c", 0.0324, 0.4769, 0.6855], ["H", "4c", 0.0477, 0.2485, 0.905], ["H", "4c", 0.0489, 0.2031, 0.6667], ["H", "4c", 0.1318, 0.8309, 0.654], ["H", "4c", 0.1353, 0.1694, 0.127], ["H", "4c", 0.1526, 0.5582, 0.679], ["H", "4c", 0.155, 0.0884, 0.6531], ["H", "4c", 0.1767, 0.4758, 0.8838], ["H", "4c", 0.1973, 0.1914, 0.8539], ["Si", "2a", 0, 0.8374, 0], ["C", "4c", 0.054, 0.1532, 0.9924], ["C", "4c", 0.0899, 0.697, 0.8149], ["C", "4c", 0.0924, 0.9845, 0.8081], ["C", "4c", 0.103, 0.8356, 0.7478], ["C", "4c", 0.1154, 0.5438, 0.7622], ["C", "4c", 0.1253, 0.1244, 0.7414], ["C", "4c", 0.2135, 0.8535, 0.381], ["O", "4c", 0.0576, 0.6881, 0.9307], ["S", "4c", 0.1843, 0.3763, 0.4093]], "relaxed_in": "r²SCAN+rVV10", "starting_structure": "a measured one from the Crystallography Open Database"}, "ground_state": {"method": "r²SCAN+rVV10", "program": "dft", "energy_above_hull_meV_per_atom": 208, "band_gap_eV": 2.73, "magnetic_order": "none"}, "notes_on_the_results": {"notes": ["Under pressure the structure rearranges, with atoms moving by up to 0.13 Å, so the numbers that follow may be far off, and don't count as results. With 2% less and more volume (steps of 0.02 in ln V), and the shape and atoms relaxed, the pressure changes by +0.21 and −0.20 GPa, which is a bulk modulus of 10.3 GPa. Each 1% of volume changes a by −0.06%, b by 0.36% and c by 0.47%, and the angles too. The r²SCAN+rVV10 gap changes by −26 meV when squeezed and by +26 meV when stretched, so dE/d ln V is 1.31 eV and dE/dP is −127.9 meV per GPa. The least direct gap changes by −27 meV when squeezed and by +27 meV when stretched, so its dE/d ln V is 1.34 eV and its dE/dP is −130.7 meV per GPa.", "Its elastic constants didn't settle whether the structure is mechanically stable, and these results are for it with its symmetry kept."]}, "run_times": {"this_property": ["r²SCAN+rVV10 relaxation in a fixed cell, 9 runs (41 atoms, 100 k-points): from 13 s (1 step) to 2.1 min (10 steps) on 16 vCPUs, summing to 7.3 min.", "r²SCAN+rVV10 single point with band energies, 3 runs (41 atoms, 24 k-points): from 9 s (bands at 34 k-points) to 9 s (bands at 36 k-points) on 16 vCPUs (AMD EPYC), summing to 27 s.", "Together these used 2.1 vCPU-hours."]}}